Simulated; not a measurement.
{"material": "amorphous SiO₂/largely crystalline HfO₂ with an oxide layer of 75% V and 25% Sc", "family": "dipole layers between amorphous silica and largely crystalline hafnia", "design": {"dopant": "V", "codopant": "Sc", "share": 25}, "added_cations_1e14_per_cm2": {"Sc": 1.81, "V": 5.44}, "method": "Learned potentials made this structure. NEP89 quenched the two films, and PET-MAD relaxed them, and then, with every mass set to 25 u, melted the middle of the stack at 5000 K, held it at 3200 K for 4.5 ps, cooled it to 1400 K in 9 ps and then to 100 K, and relaxed it. r²SCAN at 500 eV (PAW, Γ point, dipole correction) then relaxed it for up to 12 steps, towards 0.12 eV/Å. Atoms tagged 0 stayed where the potentials put them, and those tagged 2 moved as one body. The undoped stacks' and crystalline oxides' values were calculated beforehand in the DFT code, with the same PAW files. A threshold shift is the vacuum step of a blank, which is the same stack with a layer of HfO₂, less this stack's.", "check_against_measurements": "This method missed its check: for six elements, differences between mean shifts were 0.32 V off, where 0.25 was allowed and predicting no change gives 0.44. That supports a large change's direction, and not its size. The other quantities are unchecked. Measured with Sc alone, in other stacks: −0.05 V for a whole film of its oxide, with fixed charge taken out (Adachi et al., ECS Transactions 11(4), 157, 2007). No measured shift was compared for V.", "limits": "There is no silicon channel, gate metal or fixed charge, and the layer was put at the interface by hand. The potentials have no explicit long-range electrostatics. PET-MAD's energies favour large dipoles more than r²SCAN's do, so it probably exaggerates differences between layers. The slab's free faces can set its gap. The melt's height is fixed by an assumed volume for each oxide, which the added thickness mostly repeats.", "note": "This is one small glass. Its step scatters from glass to glass by 0.6 to 1.2 V, depending on the layer, so only the mean of many is a prediction. A state's shares are as the DFT code divides it among the atoms, and another division would give other shares.", "zero_of_the_shifts": "The blank only adds HfO₂ to HfO₂, which should shift nothing, yet its vacuum step lies 0.26 ± 0.05 V from that of the stack with no layer, for an unknown cause. So the zero of these shifts is unsure by about that much, and those from the blank were mostly more negative than the measured ones. This layer's mean shift is negative from the blank and positive from the stack with no layer, so the calculation doesn't show which way it moves a threshold.", "threshold_shift_of_all_cells_V": {"mean": -0.127, "standard_error": 0.072, "cells": 121, "mean_from_the_stack_with_no_layer": 0.141}, "r2SCAN": {"vacuum_step_hafnia_less_silica_eV": -0.584, "slab_gap_eV": 1.117, "highest_filled_state_shares": {"Si": 0.0, "O": 0.95, "Hf": 0.02, "V": 0.02, "Sc": 0.01}, "lowest_empty_state_shares": {"Si": 0.02, "O": 0.28, "Hf": 0.0, "V": 0.7, "Sc": 0.0}, "threshold_shift_V": -0.808, "largest_force_left_eV_per_angstrom": 0.212, "dopants": {"Sc": {"effective_coordination_number": 5.13, "oxygen_bond_angstrom": 2.105, "share_of_its_oxygens_on_Si": 0.0, "share_of_its_oxygens_on_Hf": 0.56}, "V": {"effective_coordination_number": 3.72, "oxygen_bond_angstrom": 1.712, "share_of_its_oxygens_on_Si": 0.3, "share_of_its_oxygens_on_Hf": 0.39}}, "Si_O_Si_bridges": 44, "oxygens_on_one_Si": 8, "O_O_bonds": 0}, "structure_from_the_learned_potentials": {"cell_angstrom": [10.5, 10.5, 30.0], "elements": "Si O O O O O O O O O Si Si O Si O O O O O Si O O Si Si Si O O Si O O O O O Si Si Si Si O O O Si O Si O O Si O Si O O O O O O O Si Si O O Si O Si Si O O Si O O O O O Si Hf Hf O Hf Hf O O O Hf O Hf O O O O O O O O O O O Hf Hf O O O O O O O O O O O Hf O O O Hf O Hf Hf O Hf O O Hf O Hf Hf O O Hf O O Hf O O Hf Hf O Hf O O O Hf O Hf O O Hf O O O V V O V O O O O Sc O O V O V O O Sc O O O O O V", "tags": "01001000000011111010000110011010001111010101011010101011001001100001111011121212221222222221112211222112122112121211121212221112211121211112122111111111111111111111111111", "positions_angstrom": [[1.001, 0.464, 6.383], [0.672, 0.152, 12.402], [0.733, 9.462, 5.756], [10.414, 1.648, 6.041], [3.888, 9.93, 14.723], [9.079, 9.995, 8.72], [3.467, 5.588, 7.595], [7.79, 6.24, 5.395], [2.524, 7.428, 5.77], [0.857, 7.606, 7.708], [3.625, 1.691, 6.846], [9.263, 5.832, 5.977], [9.164, 1.965, 12.416], [4.309, 9.585, 11.76], [6.329, 1.896, 12.412], [7.802, 2.334, 10.276], [7.397, 6.662, 11.748], [1.061, 4.887, 7.944], [2.856, 8.863, 11.991], [0.24, 6.236, 8.337], [2.949, 3.075, 7.333], [9.174, 3.035, 8.074], [0.988, 7.881, 6.105], [8.145, 5.276, 11.411], [2.419, 3.774, 11.375], [4.939, 6.402, 5.446], [7.831, 2.153, 6.016], [0.094, 1.579, 11.762], [0.323, 6.419, 9.929], [4.55, 7.909, 7.527], [7.53, 4.081, 12.282], [6.599, 3.22, 8.074], [0.977, 0.293, 7.988], [2.572, 4.368, 8.207], [7.718, 2.526, 11.89], [0.028, 10.468, 9.219], [0.511, 6.105, 11.502], [7.487, 9.017, 10.572], [10.41, 6.859, 5.385], [5.466, 8.527, 12.179], [3.802, 6.824, 6.562], [4.898, 1.879, 10.22], [9.294, 2.764, 6.451], [8.065, 4.834, 9.828], [5.089, 1.95, 6.179], [6.495, 7.836, 11.119], [2.704, 3.972, 9.782], [7.906, 3.385, 9.051], [1.234, 2.722, 11.795], [3.947, 0.714, 8.08], [4.172, 0.567, 12.379], [9.305, 6.053, 7.602], [10.399, 1.231, 10.196], [6.349, 5.993, 7.556], [1.84, 5.239, 11.855], [4.804, 1.965, 11.844], [7.565, 9.588, 9.05], [6.233, 4.165, 5.62], [0.516, 7.571, 12.266], [6.339, 5.727, 5.95], [6.504, 0.295, 8.825], [4.974, 0.562, 9.288], [2.986, 9.063, 15.819], [2.498, 0.951, 5.935], [7.126, 8.416, 8.031], [6.422, 2.822, 6.487], [9.533, 4.225, 5.725], [9.677, 5.349, 11.947], [5.689, 7.19, 9.86], [5.757, 0.122, 16.66], [4.478, 9.781, 10.155], [5.906, 7.376, 8.262], [1.748, 2.797, 20.53], [8.741, 2.98, 20.494], [0.023, 1.693, 20.818], [8.748, 7.06, 24.186], [5.339, 8.131, 20.486], [1.744, 8.314, 22.602], [10.176, 3.136, 16.464], [1.748, 0.339, 22.797], [3.497, 9.726, 23.086], [5.247, 8.314, 22.604], [6.861, 5.287, 18.878], [0.0, 5.91, 24.61], [3.497, 3.103, 24.557], [8.747, 5.587, 22.8], [10.497, 8.35, 24.559], [5.246, 3.063, 22.601], [6.993, 3.102, 24.556], [6.997, 8.352, 24.562], [3.498, 0.663, 24.61], [3.246, 9.977, 17.126], [3.489, 1.646, 20.674], [8.684, 10.073, 19.282], [3.498, 4.475, 23.086], [10.497, 9.724, 23.088], [7.021, 6.941, 20.096], [3.787, 3.23, 12.096], [10.498, 3.101, 24.555], [6.996, 0.662, 24.615], [1.748, 3.064, 22.601], [5.209, 9.496, 19.058], [0.05, 0.001, 17.21], [3.498, 5.912, 24.613], [0.783, 9.304, 10.143], [8.746, 8.314, 22.604], [5.249, 0.338, 22.796], [0.061, 0.306, 19.288], [3.386, 4.232, 20.827], [5.246, 5.589, 22.797], [1.778, 1.589, 18.772], [6.997, 9.725, 23.09], [1.698, 9.525, 19.17], [1.749, 7.059, 24.184], [5.288, 2.701, 20.396], [5.314, 2.072, 15.062], [6.786, 0.242, 18.488], [8.746, 0.338, 22.801], [6.982, 9.342, 21.044], [5.248, 1.81, 24.184], [10.481, 6.986, 20.882], [8.747, 1.81, 24.186], [5.247, 7.06, 24.186], [6.996, 5.913, 24.61], [3.506, 9.444, 20.945], [3.463, 0.154, 19.141], [7.108, 1.698, 20.137], [10.498, 0.662, 24.611], [1.748, 1.811, 24.184], [0.009, 4.246, 21.009], [10.481, 9.472, 20.963], [1.83, 8.064, 20.503], [6.996, 4.475, 23.086], [5.169, 4.125, 18.93], [10.498, 4.475, 23.085], [3.166, 4.412, 17.234], [9.432, 7.4, 18.629], [6.941, 4.16, 20.878], [8.732, 8.377, 20.463], [1.75, 5.589, 22.794], [0.022, 5.648, 19.46], [3.493, 8.353, 24.556], [8.746, 3.064, 22.602], [3.352, 5.376, 19.058], [1.727, 6.669, 18.936], [8.786, 4.638, 19.164], [9.3, 8.226, 15.845], [8.378, 7.667, 17.212], [10.376, 9.692, 15.744], [7.646, 6.151, 17.16], [8.687, 2.626, 17.199], [5.187, 5.153, 15.628], [9.397, 2.141, 18.734], [9.832, 0.202, 14.645], [5.054, 6.494, 18.14], [1.718, 2.965, 17.218], [8.039, 1.129, 16.87], [7.197, 3.572, 17.357], [4.522, 0.765, 15.757], [3.352, 1.991, 16.482], [4.967, 6.706, 16.295], [1.447, 4.141, 18.975], [1.468, 9.075, 15.225], [4.915, 3.471, 16.681], [3.391, 7.494, 15.946], [5.067, 1.509, 18.701], [6.045, 7.67, 15.641], [7.309, 8.791, 17.725], [3.682, 6.938, 20.469], [1.179, 9.11, 11.804]]}, "structure_after_r2SCAN": {"cell_angstrom": [10.5, 10.5, 30.0], "elements": "Si O O O O O O O O O Si Si O Si O O O O O Si O O Si Si Si O O Si O O O O O Si Si Si Si O O O Si O Si O O Si O Si O O O O O O O Si Si O O Si O Si Si O O Si O O O O O Si Hf Hf O Hf Hf O O O Hf O Hf O O O O O O O O O O O Hf Hf O O O O O O O O O O O Hf O O O Hf O Hf Hf O Hf O O Hf O Hf Hf O O Hf O O Hf O O Hf Hf O Hf O O O Hf O Hf O O Hf O O O V V O V O O O O Sc O O V O V O O Sc O O O O O V", "tags": "01001000000011111010000110011010001111010101011010101011001001100001111011121212221222222221112211222112122112121211121212221112211121211112122111111111111111111111111111", "positions_angstrom": [[1.001, 0.464, 6.383], [0.761, 0.302, 12.431], [0.733, 9.462, 5.756], [10.414, 1.648, 6.041], [3.808, 9.396, 14.084], [9.079, 9.995, 8.72], [3.467, 5.588, 7.595], [7.79, 6.24, 5.395], [2.524, 7.428, 5.77], [0.857, 7.606, 7.708], [3.625, 1.691, 6.846], [9.263, 5.832, 5.977], [9.166, 1.993, 12.409], [4.248, 9.572, 11.836], [6.32, 1.856, 12.336], [7.821, 2.324, 10.259], [7.394, 6.663, 11.736], [1.061, 4.887, 7.944], [2.752, 8.829, 11.84], [0.24, 6.236, 8.337], [2.949, 3.075, 7.333], [9.174, 3.035, 8.074], [0.988, 7.881, 6.105], [8.121, 5.267, 11.404], [2.427, 3.834, 11.37], [4.939, 6.402, 5.446], [7.831, 2.153, 6.016], [0.102, 1.648, 11.732], [0.292, 6.418, 9.917], [4.55, 7.909, 7.527], [7.477, 4.069, 12.256], [6.599, 3.22, 8.074], [0.977, 0.293, 7.988], [2.572, 4.368, 8.207], [7.711, 2.518, 11.869], [0.028, 10.474, 9.252], [0.475, 6.097, 11.486], [7.47, 9.021, 10.57], [10.41, 6.859, 5.385], [5.431, 8.505, 12.172], [3.802, 6.824, 6.562], [4.873, 1.898, 10.189], [9.294, 2.764, 6.451], [8.038, 4.832, 9.816], [5.089, 1.95, 6.179], [6.48, 7.842, 11.12], [2.725, 4.004, 9.777], [7.906, 3.385, 9.051], [1.214, 2.817, 11.765], [3.947, 0.714, 8.08], [4.07, 0.614, 12.321], [9.305, 6.053, 7.602], [10.41, 1.288, 10.167], [6.349, 5.993, 7.556], [1.847, 5.3, 11.834], [4.782, 1.984, 11.811], [7.565, 9.588, 9.05], [6.233, 4.165, 5.62], [0.39, 7.556, 12.22], [6.339, 5.727, 5.95], [6.504, 0.295, 8.825], [4.966, 0.546, 9.305], [2.745, 8.586, 15.083], [2.498, 0.951, 5.935], [7.126, 8.416, 8.031], [6.422, 2.822, 6.487], [9.533, 4.225, 5.725], [9.665, 5.282, 11.907], [5.69, 7.185, 9.852], [5.454, -0.444, 16.13], [4.486, 9.793, 10.212], [5.906, 7.376, 8.262], [1.432, 2.148, 19.957], [8.428, 2.339, 19.924], [-0.277, 1.03, 20.223], [8.433, 6.41, 23.613], [5.018, 7.534, 19.924], [1.43, 7.664, 22.029], [9.863, 2.54, 15.901], [1.433, -0.311, 22.223], [3.182, 9.076, 22.512], [4.932, 7.664, 22.031], [6.551, 4.668, 18.288], [-0.315, 5.26, 24.036], [3.182, 2.453, 23.984], [8.432, 4.937, 22.227], [10.182, 7.7, 23.985], [4.931, 2.414, 22.027], [6.678, 2.452, 23.983], [6.682, 7.702, 23.988], [3.184, 0.013, 24.037], [2.917, 9.429, 16.436], [3.162, 1.003, 20.074], [8.385, 9.437, 18.708], [3.182, 3.825, 22.512], [10.182, 9.075, 22.515], [6.681, 6.344, 19.47], [3.792, 3.27, 12.08], [10.183, 2.452, 23.982], [6.681, 0.013, 24.042], [1.433, 2.415, 22.027], [4.915, 8.844, 18.433], [-0.286, -0.695, 16.533], [3.183, 5.262, 24.04], [0.659, 9.357, 10.301], [8.431, 7.664, 22.031], [4.934, -0.311, 22.223], [-0.242, -0.33, 18.674], [3.073, 3.588, 20.26], [4.931, 4.939, 22.224], [1.464, 0.962, 18.152], [6.682, 9.075, 22.517], [1.404, 8.896, 18.558], [1.434, 6.409, 23.611], [4.968, 2.082, 19.833], [5.186, 1.6, 14.631], [6.501, -0.388, 17.947], [8.431, -0.312, 22.228], [6.67, 8.729, 20.452], [4.933, 1.16, 23.611], [10.153, 6.342, 20.34], [8.432, 1.16, 23.612], [4.932, 6.41, 23.613], [6.681, 5.263, 24.037], [3.205, 8.815, 20.345], [3.167, -0.468, 18.531], [6.805, 1.072, 19.585], [10.183, 0.012, 24.038], [1.433, 1.162, 23.61], [-0.311, 3.596, 20.433], [10.195, 8.826, 20.358], [1.501, 7.451, 19.922], [6.681, 3.826, 22.512], [4.84, 3.514, 18.366], [10.183, 3.826, 22.512], [2.817, 3.858, 16.64], [9.116, 6.775, 18.092], [6.63, 3.538, 20.29], [8.42, 7.745, 19.901], [1.435, 4.94, 22.221], [-0.3, 5.013, 18.92], [3.178, 7.703, 23.982], [8.431, 2.414, 22.029], [3.029, 4.756, 18.497], [1.393, 6.042, 18.394], [8.474, 4.003, 18.566], [9.303, 7.396, 15.304], [8.17, 7.028, 16.609], [10.104, 8.991, 15.069], [7.362, 5.562, 16.573], [8.364, 2.072, 16.647], [4.797, 4.598, 14.934], [9.094, 1.525, 18.161], [9.262, -0.685, 14.002], [4.695, 5.823, 17.446], [1.41, 2.398, 16.649], [7.722, 0.583, 16.32], [6.844, 3.011, 16.793], [4.313, 0.283, 15.199], [3.117, 1.442, 15.916], [4.535, 6.128, 15.644], [1.139, 3.512, 18.412], [1.292, 8.855, 14.294], [4.62, 2.99, 16.11], [2.978, 6.989, 15.217], [4.784, 0.873, 18.167], [5.659, 7.09, 15.082], [7.143, 8.251, 16.974], [3.39, 6.314, 19.854], [1.102, 9.134, 11.992]]}, "run_times": ["melt and quench of 2 cells with the learned potential PET-MAD, 64 runs (170 atoms): 3,135 to 6,532 s each on 4 vCPUs (AMD EPYC).", "r²SCAN relaxation, 127 runs (170 atoms): 95 to 1,466 s each on 16 vCPUs (AMD EPYC, Intel Xeon).", "HSE06 single point, 4 runs (170 atoms): 606 to 835 s each on 16 vCPUs (AMD EPYC)."]}